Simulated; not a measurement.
{"subject": "InGaZnO₄ with Hf on 4% of the In sites (4.9×10²⁰ cm⁻³)", "series": ["Dopants on 4% of the In sites of InGaZnO₄ (4.9×10²⁰ cm⁻³)", "Hf on In in InGaZnO₄"], "host": {"name": "InGaZnO₄", "space_group": "R3m", "conventional_vectors_ang": {"a": [-1.655, 2.867, 0.0], "b": [3.311, 0.0, 0.0], "c": [0.0, 0.0, -25.765]}, "about": "Its lattice was relaxed beforehand in our DFT code, with r²SCAN. It's a crystal with its Ga and Zn in separate layers. Real IGZO has those mixed, and in transistors is mostly amorphous.", "conduction_edge_at": "Γ", "valence_edge_at": "0.33 of the way from Γ to Z"}, "cell": {"about": "One neutral dopant in a periodic cell with the undoped lattice, so the dopants form an ordered array, all of them substitutional, with no pairs, clusters or compensating defects. It doesn't show whether so much can be dissolved, or how much of it would be active in a real sample. In particular, one neutral dopant can't form a negative DX centre by taking another's electron.", "formula": "Zn25In24Ga25O100Hf", "nearest_dopants_apart_ang": 12.8, "vectors_ang": [[0.0, -9.557, -8.588], [8.277, -4.779, 8.588], [-8.277, -4.779, 8.588]]}, "structure": {"method": "r²SCAN in VASP 6.6.1 (our patched build), on a k-mesh of 3×3×3, through Γ, with our own optimiser. PBEsol first relaxed 6 starts with no symmetry in a cell of 63 atoms: the dopant on its site, with its neighbours moved out or in, with a bond broken in either of two ways, and shaken. r²SCAN then relaxed the lowest few there, each with the symmetry that it nearly had, and the best once more with no symmetry and a bond stretched. The lowest, and up to three others that might be lower at this concentration, were then relaxed in this cell. A form with less symmetry is taken only if it's lower by about 0.03 eV. In r²SCAN, a dopant whose valence differs from the replaced atom's began with a moment, and unless one is given lost it, or was lower without it. A hybrid's own relaxation, which wasn't run, might trap a carrier that this leaves free.", "site": "In site, beside 6 O", "point_group": "3m", "keeps_the_site's_symmetry": true, "dopant's_move_ang": 0.06, "bonds_ang": ["O 2.103", "O 2.103", "O 2.103", "O 2.104", "O 2.104", "O 2.104"], "the_replaced_atom's_bonds_ang": ["O 2.185", "O 2.185", "O 2.185", "O 2.191", "O 2.191", "O 2.191"], "atoms_near_the_dopant_ang": ["Hf 0.000 0.000 0.000", "O 1.603 -0.926 -0.998", "O -1.603 -0.926 -0.997", "O 0.000 1.851 -0.997", "O 0.000 -1.797 1.095", "O -1.556 0.898 1.095", "O 1.556 0.898 1.095", "O 0.000 0.000 -2.920", "In 3.329 -0.002 0.066", "In -3.330 -0.002 0.066", "In -1.667 -2.882 0.066", "In 1.667 -2.882 0.066", "In 1.663 2.884 0.066", "In -1.663 2.884 0.066", "Ga 1.656 -0.956 -2.989", "Ga -1.657 -0.956 -2.989", "Ga 0.000 1.913 -2.989", "Zn 0.000 -1.905 3.094", "Zn -1.650 0.953 3.095", "Zn 1.650 0.953 3.095", "O 0.000 0.000 3.659", "O 0.000 -3.800 -0.990", "O 3.291 1.900 -0.990", "O -3.291 1.900 -0.990", "O 3.297 -1.904 1.109", "O -3.297 -1.903 1.109", "O 0.000 3.807 1.109"], "other_forms": [{"energy_over_it_eV": 0.0, "site": "In site, beside 6 O", "point_group": "3m", "keeps_the_site's_symmetry": true, "dopant's_move_ang": 0.04, "bonds_ang": ["O 2.099", "O 2.099", "O 2.099", "O 2.106", "O 2.106", "O 2.106"]}], "notes": ["Another site or form lies close, and the other methods might prefer it."]}, "lattice_strain": {"method": "r²SCAN in VASP 6.6.1 (our patched build): the doped cell's stress, less the undoped cell's and corrected for the plane waves' cutoff and the forces left on its atoms, over the host's stiffness. This is the strain that would free the cell, to first order, averaged over the dopant's orientations. It includes the free carriers' own effect. The bands below are at the undoped lattice, and the gap's further change is the undoped host's under this strain, in r²SCAN.", "known_error": "Against measured lattices, for 17 dopants in Si, Ge, diamond, GaAs, GaSb and two oxides, the median error in the strain over the dopants' density was 0.25 Å³, or 9%, with every sign right, which passed our check. In those oxides, Nb's in SrTiO₃ was 1% too large, and Sn's in In₂O₃ 37% too small. It has no layered host.", "mean_linear_strain_percent": 0.061, "by_axis_percent": {"across c": 0.051, "along c": 0.083}, "linear_strain_over_the_dopants'_density_ang3": 1.25, "gap's_further_change_eV": -0.008}, "bands": {"method": "Each method is a self-consistent run in VASP 6.6.1 (our patched build) on the structure above, with a Gaussian smearing of 0.08 eV and no spin–orbit coupling. Our own script unfolds its orbitals by projecting them on the host's Bloch states. A doped cell's band edge is where most of the weight of the host's edge state has gone, so the dopant's own states may lie in the gap beyond it. Where the dopant splits degenerate states, an edge or valley is the mean of those that fold onto one k-point of the cell. Changes are from the same cell with no dopant, and an edge's own shift is against the mean potential at the cores of the host's atoms beyond the dopant's neighbours. A share on an atom is that of the weight within all the atoms' spheres. Carriers count as free where over half of their orbital (or 35%, if that gives a whole number of them) lies on the host's few states nearest the edge, or nearly all on its nearest dozen, and the edge itself holds some. Two filled orbitals that share one such state evenly count as one. The plane waves reach 430 eV, with the PAW files Ga_d_GW, Hf_pv, In_d_GW, O_GW and Zn_GW. The undoped host's Fermi surface for that many carriers comes from fine k-meshes of its primitive cell, in the same method, at 0 K, and gives the rigid bands' values. The unfolded band's shift and slope at one pair of k-points then give the values with the dopant, and those with the same carriers in a uniform background in its place. Those points lie away from the array's Bragg planes, on HSE06's surface for the nearest of 0.5, 1, 2 or 3 carriers in the cell. An ordered array also slows an orbital just by mixing in the host's states that it folds nearby, as a random alloy wouldn't. So the slope is divided by that which the same mixture of up to 14 of the nearest would have in the rigid bands. The Fermi level and the edges keep the array's repulsion between those states, except among nearly level ones, whose mean is taken. The optical mass is ne²/ε₀ωp², with ωp unscreened, so a measured plasma edge lies lower by about √ε∞. It has no enhancement by phonons. None of these functionals has the carriers' dynamical screening, which narrows a real doped crystal's gap, and only the hybrid has part of their exchange. The absorption edge is the lowest vertical transition that the carriers don't block, whether or not it's allowed, with no excitons or band tails. The band that holds no carriers is taken to shift as its edge does. The array folds host states near the conduction edge onto each other, and the dopant's self-consistent potential mixes them. The scattering potential is the root-mean-square matrix element between those that first become nearly level, about 0.80 eV from the edge and 0.50 Å⁻¹ apart, times the cell's volume. Where a second band is nearly level at the same wavevector, the mean includes the element with it too, which may be zero by symmetry. In the Born approximation the rate of scattering between them goes as its square. It isn't a mobility, and says nothing of scattering between other states. It's left out where the dopant mixes them strongly with further levels. Levels are from the doped cell's valence edge, and their ranges are over the k-points that were run. The dopant's own are the states with over a quarter of their weight on it, within the energies that were looked at.", "known_error": "The masses missed our check against measured plasma energies: for 10 pairs of host and dopant, HSE06's median error was 32%, and the meta-GGAs' 19 to 34%. In HSE06, Mo in In₂O₃ got no mass, and counts as a miss. P in Ge was within 1%, Sn in In₂O₃ about 10% too light, C in GaAs 45% too heavy, and Nb in SrTiO₃ 65% too light. Two labs' masses for Al in ZnO themselves differ by a factor of 1.8. The rise of the absorption edge, or of the Fermi level over the valence edge, missed our check: for 10 donors in oxides and GaN, HSE06's was always above the measured one, by a median of 0.24 eV, or 82%, and the meta-GGAs' by 0.23 to 0.29 eV. It had the right order in 39 of the 41 pairs of one lab's samples that differ by over 0.05 eV. The gap's narrowing by carriers missed our check: for Si in β-Ga₂O₃ and Zn in GaAs, HSE06 gave only about 12% of that inferred from measurements, and the meta-GGAs about 5%. In our tests on F in ZnO and Al in Si, a cutoff of 620 eV with finer grids moved the meta-GGAs' change of gap, Fermi level and mass by at most 1%. For Al in 54 atoms of Si, a finer k-mesh moved HSE06's by 3%, 1% and under 1%. The array's shape matters. For 147 dopants in two shapes of cell, scaled to one concentration, r²SCAN's change of gap differed by a median of 0.012 eV (28% of it), and for one in ten by over 0.04 eV, or more than its own size. Between two shapes of cell, for 120 donors and acceptors in r²SCAN, the dopant's effect on the Fermi level differed by a median of 0.006 eV (2% of its depth), and for one in ten by over 0.04 eV (9%). Its effect on the mass differed by under 4% of the mass for nine in ten.", "r²SCAN, a meta-GGA": {"k_mesh": "3×3×3, through Γ", "spin": "It was run without spin.", "outcome": "Each dopant gives 1 free electron to the host's conduction band, or 4.9×10²⁰ cm⁻³.", "undoped_gap_eV": 1.749, "gap_change_eV": 0.015, "conduction_edge": {"shift_eV": 0.015, "weight_kept_percent": 100, "on_the_dopant_percent": 0.4}, "valence_edge": {"shift_eV": 0.0, "weight_kept_percent": 99, "on_the_dopant_percent": 0.0}, "free_electrons": {"with_the_dopant": {"fermi_level_above_the_conduction_edge_eV": 0.776, "fermi_level_above_the_valence_edge_eV": 2.54, "absorption_edge's_rise_eV": 0.793, "optical_mass_in_electron_masses": 0.359, "unscreened_plasma_energy_eV": 1.37}, "undoped_in_a_uniform_background": {"gap_change_eV": -0.001, "fermi_level_above_the_conduction_edge_eV": 0.789, "absorption_edge's_rise_eV": 0.791, "optical_mass_in_electron_masses": 0.353, "unscreened_plasma_energy_eV": 1.38}, "undoped_with_rigid_bands": {"fermi_level_above_the_conduction_edge_eV": 0.788, "absorption_edge's_rise_eV": 0.79, "optical_mass_in_electron_masses": 0.354, "optical_mass_by_axis": {"across c": 0.354, "along c": 0.354}, "unscreened_plasma_energy_eV": 1.38, "states_at_the_fermi_level_per_eV_cm3": 1.1e+21}}, "band_at_the_fermi_surface": {"slope_over_the_undoped_band's": 0.99, "with_only_the_seven_nearest_put_down_to_the_array": 0.99, "with_the_array's_own_slowing": 0.99, "weight_kept_percent": 99, "on_the_dopant_percent": 0.4, "on_the_replaced_atom_when_undoped_percent": 1.2}, "scattering_potential_for_electrons_eV_ang3": 17.0, "dopant's_own_levels": [{"shell": "d", "lies": "in the conduction band", "mean_eV": 5.01, "range_eV": [4.82, 5.4], "filled_percent": 0, "on_the_dopant_percent": 34}], "energies_looked_at_eV": [-1.2, 5.3]}, "TASK, a meta-GGA made for band gaps": {"k_mesh": "3×3×3, through Γ", "spin": "It was run without spin.", "outcome": "Each dopant gives 1 free electron to the host's conduction band, or 4.9×10²⁰ cm⁻³.", "undoped_gap_eV": 2.669, "gap_change_eV": 0.001, "conduction_edge": {"shift_eV": -0.005, "weight_kept_percent": 100, "on_the_dopant_percent": 0.4}, "valence_edge": {"shift_eV": -0.006, "weight_kept_percent": 100, "on_the_dopant_percent": 0.0}, "free_electrons": {"with_the_dopant": {"fermi_level_above_the_conduction_edge_eV": 0.706, "fermi_level_above_the_valence_edge_eV": 3.376, "absorption_edge's_rise_eV": 0.709, "optical_mass_in_electron_masses": 0.372, "unscreened_plasma_energy_eV": 1.35}, "undoped_in_a_uniform_background": {"gap_change_eV": -0.011, "fermi_level_above_the_conduction_edge_eV": 0.718, "absorption_edge's_rise_eV": 0.709, "optical_mass_in_electron_masses": 0.367, "unscreened_plasma_energy_eV": 1.36}, "undoped_with_rigid_bands": {"fermi_level_above_the_conduction_edge_eV": 0.714, "absorption_edge's_rise_eV": 0.716, "optical_mass_in_electron_masses": 0.369, "optical_mass_by_axis": {"across c": 0.366, "along c": 0.375}, "unscreened_plasma_energy_eV": 1.35, "states_at_the_fermi_level_per_eV_cm3": 1.2e+21}}, "band_at_the_fermi_surface": {"slope_over_the_undoped_band's": 0.99, "with_only_the_seven_nearest_put_down_to_the_array": 0.99, "with_the_array's_own_slowing": 0.99, "weight_kept_percent": 99, "on_the_dopant_percent": 0.4, "on_the_replaced_atom_when_undoped_percent": 1.1}, "scattering_potential_for_electrons_eV_ang3": 17.0, "dopant's_own_levels": [{"shell": "d", "lies": "in the conduction band", "mean_eV": 5.74, "range_eV": [5.49, 6.21], "filled_percent": 0, "on_the_dopant_percent": 36}], "energies_looked_at_eV": [-1.2, 6.2]}, "LAK, a meta-GGA made for gaps and bonding": {"k_mesh": "3×3×3, through Γ", "spin": "It was run without spin.", "outcome": "Each dopant gives 1 free electron to the host's conduction band, or 4.9×10²⁰ cm⁻³.", "undoped_gap_eV": 1.98, "gap_change_eV": 0.018, "conduction_edge": {"shift_eV": 0.018, "weight_kept_percent": 100, "on_the_dopant_percent": 0.4}, "valence_edge": {"shift_eV": 0.0, "weight_kept_percent": 99, "on_the_dopant_percent": 0.0}, "free_electrons": {"with_the_dopant": {"fermi_level_above_the_conduction_edge_eV": 0.75, "fermi_level_above_the_valence_edge_eV": 2.748, "absorption_edge's_rise_eV": 0.77, "optical_mass_in_electron_masses": 0.363, "unscreened_plasma_energy_eV": 1.36}, "undoped_in_a_uniform_background": {"gap_change_eV": 0.006, "fermi_level_above_the_conduction_edge_eV": 0.763, "absorption_edge's_rise_eV": 0.771, "optical_mass_in_electron_masses": 0.358, "unscreened_plasma_energy_eV": 1.37}, "undoped_with_rigid_bands": {"fermi_level_above_the_conduction_edge_eV": 0.762, "absorption_edge's_rise_eV": 0.764, "optical_mass_in_electron_masses": 0.359, "optical_mass_by_axis": {"across c": 0.357, "along c": 0.361}, "unscreened_plasma_energy_eV": 1.37, "states_at_the_fermi_level_per_eV_cm3": 1.2e+21}}, "band_at_the_fermi_surface": {"slope_over_the_undoped_band's": 0.99, "with_only_the_seven_nearest_put_down_to_the_array": 0.99, "with_the_array's_own_slowing": 0.99, "weight_kept_percent": 99, "on_the_dopant_percent": 0.4, "on_the_replaced_atom_when_undoped_percent": 1.1}, "scattering_potential_for_electrons_eV_ang3": 14.0, "dopant's_own_levels": [{"shell": "d", "lies": "in the conduction band", "mean_eV": 5.18, "range_eV": [4.88, 5.55], "filled_percent": 0, "on_the_dopant_percent": 37}], "energies_looked_at_eV": [-1.2, 5.5]}, "no_result": {"HSE06": "It wasn't run in this cell."}, "agreement": "The methods agree on the number of free carriers. At the undoped lattice the gap widens in r²SCAN and LAK, and changes by no more than 0.01 eV in TASK. Against the rigid bands', the optical mass changes by no more than 8% in r²SCAN, TASK and LAK."}, "run_times": ["PBEsol relaxation of a doped cell in VASP, 6 runs (63 atoms): 411 to 732 s each on 8 vCPUs (AMD EPYC, Intel Xeon).", "r²SCAN relaxation of a doped cell in VASP, 19 runs (63 to 175 atoms): 705 to 17,010 s each on 32 vCPUs (AMD EPYC, Intel Xeon).", "r²SCAN bands of the doped cell in VASP (175 atoms): 9,890 s on 32 vCPUs (AMD EPYC).", "r²SCAN bands of the undoped cell in VASP (175 atoms): 2,347 s on 32 vCPUs (AMD EPYC).", "r²SCAN bands of the undoped cell with carriers in a uniform background in VASP (175 atoms): 4,016 s on 32 vCPUs (Intel Xeon).", "TASK bands of the doped cell in VASP (175 atoms): 25,081 s on 32 vCPUs (AMD EPYC).", "TASK bands of the undoped cell in VASP (175 atoms): 14,621 s on 32 vCPUs (AMD EPYC).", "TASK bands of the undoped cell with carriers in a uniform background in VASP (175 atoms): 7,512 s on 32 vCPUs (AMD EPYC).", "LAK bands of the doped cell in VASP (175 atoms): 5,153 s on 32 vCPUs (AMD EPYC).", "LAK bands of the undoped cell in VASP (175 atoms): 4,769 s on 32 vCPUs (AMD EPYC).", "LAK bands of the undoped cell with carriers in a uniform background in VASP (175 atoms): 3,983 s on 32 vCPUs (AMD EPYC).", "r²SCAN stress of the doped cell in VASP (175 atoms): 12,170 s on 32 vCPUs (AMD EPYC).", "r²SCAN stress of the undoped cell in VASP (175 atoms): 6,287 s on 32 vCPUs (AMD EPYC)."]}